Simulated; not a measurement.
{"formula": "Hf", "space_group": "P6_3/mmc", "property": "the thermal expansion, the Grüneisen parameter, and the volume and bulk modulus when warm", "method": {"name": "quasi-harmonic phonons, starting from the crystal as relaxed in r²SCAN", "program": "The DFT code; the learned potential PET-OMAD; the learned potential PET-MAD; the learned potential PET-OMat", "settings": {"functional": "r2SCAN", "axes": false}, "run_in": "r²SCAN", "by_quantity": ["bulk modulus: r²SCAN, Reuss's bound at 300 K", "Grüneisen parameter: r²SCAN, quasi-harmonic to first order, at 300 K", "heat capacity: r²SCAN, quasi-harmonic to first order, at constant pressure, with the electrons' part, if any, at 300 K", "linear thermal expansion: r²SCAN, quasi-harmonic to first order, at 300 K; a mean over directions", "mean linear thermal expansion: r²SCAN, quasi-harmonic to first order; a mean over directions"], "in_general": "Phonons at a few wavevectors are calculated with the crystal pulled and pushed, after relaxing it in the chosen functional. Grüneisen's relation gives the expansion, at the volume of 0 K. Further anharmonicity and magnetic disorder are left out. For 50 simple crystals at 300 K, PBEsol and r²SCAN were typically 5–10% off measurement, and one time in ten a quarter off (Adachi, 2009; Corruccini and Gniewek, 1961; others). The DFT code gives the forces and stresses. Our own scripts take the compliance and the phonons by finite differences, and sum over the modes. Learned potentials, on structures that they relaxed, usually guide the choice of wavevectors and swelling.", "caveats": ["Learned potentials only chose its wavevectors and screened its stability.", "This first-order formula was chosen here over the full quasi-harmonic one because it matched measured expansions better, and this crystal may have been among those compared."]}, "structure": {"cell": {"a": 3.198, "c": 5.047}, "sites": [["Hf", "2c", "1/3", "2/3", 0.25]], "relaxed_in": "r²SCAN", "starting_structure": "a measured one from the Crystallography Open Database"}, "values": {"mean_linear_thermal_expansion_at_300_K_by_r²SCAN_in_10⁻⁶/K": 6.4, "mean_linear_thermal_expansion_from_300_to_1000_K_by_r²SCAN_in_10⁻⁶/K": 6.6, "mean_Grüneisen_parameter_at_300_K_by_r²SCAN": 1.14, "thermal_pressure_coefficient_at_300_K_by_r²SCAN_in_MPa/K": 2.1, "Reuss_bulk_modulus_at_300_K_by_r²SCAN_in_GPa": "108.6 (and 110.3 at 0 K without vibrations)", "heat_capacity_at_constant_pressure_at_300_K_by_r²SCAN_in_J/(K·mol_of_atoms)": 25.0, "volume_at_300_K_with_vibrations_by_r²SCAN_in_Å³_per_atom": "22.49 (and 22.36 without them)", "mean_linear_thermal_expansion_at_300_K_in_the_full_quasi-harmonic_approximation_by_r²SCAN_in_10⁻⁶/K": 6.5, "share_of_the_positive_part_of_the_expansion_at_300_K_that_modes_with_a_negative_Grüneisen_parameter_cancel_by_r²SCAN_in_%": 0}, "notes_on_the_results": {"notes": ["Thermal expansion, quasi-harmonic to first order, in the DFT code with r²SCAN. The phonons are frozen waves at 2 special wavevectors, in supercells of up to 8 atoms, with the crystal pulled and pushed by up to 0.8%. The wavevectors were chosen by the learned potentials PET-OMAD and PET-MAD, which give 8.2 and 6.6 × 10⁻⁶/K for the mean coefficient, on structures that the potentials relaxed and DFT didn't. In our tests such a set typically missed a denser one's mean coefficient by 1%, and one time in ten by 4%.", "At 300 K the mean linear coefficient is 6.4 × 10⁻⁶/K. The mean coefficient is 5.2 at 100 K, 6.2 at 200 K, 6.5 at 400 K, 6.5 at 500 K, 6.6 at 700 K, 6.7 at 1000 K and 6.8 at 1300 K, and averages 6.6 from 300 to 1000 K. The modes and the stiffness are kept as at 0 K, so a real crystal's coefficient usually rises further when hot.", "At 300 K the coefficient is the mean Grüneisen parameter, 1.14, times the heat capacity, 1.84 J/(K cm³), over three times the bulk modulus, 109.8 GPa by Reuss's bound, all at the volume that zero-point motion gives at 0 K. The first two multiply to the thermal pressure coefficient, by which the pressure rises at fixed volume: 2.10 MPa/K. The full quasi-harmonic approximation, which lets the crystal soften as it swells and here, as a simplification, takes each frequency as a straight line in the strain, gives 6.5 × 10⁻⁶/K, which is no surer.", "The lowest third of the modes, at 72 cm⁻¹ on average, have a Grüneisen parameter of 0.80, and add 1.5 × 10⁻⁶/K to the mean coefficient. For the middle third (111 cm⁻¹) those are 1.14 and 2.1, and for the highest (135 cm⁻¹) 1.51 and 2.7. In our test, a finer set of wavevectors typically moved such a parameter by under 0.1, but by up to 0.4, and a frequency by up to 6%. The electrons add 0.1 × 10⁻⁶/K to the mean coefficient. No mode at these wavevectors has a negative Grüneisen parameter.", "Zero-point motion changes the static crystal's volume by +0.16%, and warming to 300 K by a further +0.44%, which makes 22.49 Å³ per atom. That takes the bulk modulus from the static crystal's 110.3 GPa to 108.6. The heat capacity at 300 K is 24.9 J/(K·mol of atoms) at constant volume, and 25.0 at constant pressure. Of each, 0.5 is the electrons'.", "The calculated modes' frequencies follow, in cm⁻¹ at the volume of 0 K, with each one's Grüneisen parameter under an even pressure in brackets. At q = (1/4, 0, 1/4), which stands for 50.0% of the zone: 62 (0.58), 70 (0.63), 103 (0.71), 104 (1.38), 114 (1.30), 132 (1.57). At q = (1/4, 1/4, 1/4), which stands for 50.0% of the zone: 69 (0.78), 85 (1.21), 122 (1.17), 128 (1.42), 137 (1.67), 143 (1.39). Here q is in the reciprocal axes of the conventional cell.", "In DFT the crystal is stable at the wavevectors that were calculated, near the volume that zero-point motion gives it, and hasn't been tested elsewhere. The electrons are smeared by 0.25 eV, which can hide an instability that comes from states near the Fermi level. The crystal is stable throughout the zone in the learned potentials PET-OMAD, PET-MAD and PET-OMat, on structures that the potentials relaxed and DFT didn't. Left out are defects, melting and other changes of phase, and any anharmonicity beyond the modes' shift with strain."], "on_the_method": {"caveats": ["The wavevectors were chosen by the learned potentials PET-OMAD and PET-MAD, which give 8.2 and 6.6 × 10⁻⁶/K for the mean coefficient, on structures that the potentials relaxed and DFT didn't. In our tests such a set typically missed a denser one's mean coefficient by 1%, and one time in ten by 4%.", "For the middle third (111 cm⁻¹) those are 1.14 and 2.1, and for the highest (135 cm⁻¹) 1.51 and 2.7. In our test, a finer set of wavevectors typically moved such a parameter by under 0.1, but by up to 0.4, and a frequency by up to 6%."]}}, "run_times": {"this_calculation": ["The learned potential PET-OMAD, relaxation, and quasi-harmonic phonons in supercells (2-atom unit cell): 23 s on 4 vCPUs (AMD EPYC).", "The learned potential PET-MAD, relaxation, and quasi-harmonic phonons in supercells (2-atom unit cell): 30 s on 4 vCPUs (AMD EPYC).", "The learned potential PET-OMat, relaxation, and quasi-harmonic phonons in supercells (2-atom unit cell): 22 s on 4 vCPUs (AMD EPYC).", "r²SCAN single point, 16 runs: from 8 s (2 atoms, 6,174 k-points) to 67 s (8 atoms, 180 k-points) on 4 vCPUs, summing to 8.9 min.", "Together these used 40 vCPU-minutes."]}}